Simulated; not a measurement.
{"formula": "Ta3FeRu4", "space_group": "Pmmm", "property": "altermagnetism and spin splitting", "method": {"name": "r²SCAN", "program": "dft", "known_error": "Its classing of a given order agreed with a second analysis for all 137 antiferromagnets in our tests, so it is as sure as the calculated order and structure."}, "notes": ["The values leave out spin–orbit coupling.", "The remaining notes are on the crystal's structure and ground state.", "r²SCAN puts the magnetic metals Cr, Fe and Co too low in energy beside many of their compounds, so one that has been made can seem unstable, most of all where that element is among its competing phases.", "r²SCAN can give a metal moments that are too large, or that the real one lacks, and can choose the wrong order."], "values": {"is_altermagnet": false, "largest_spin_moment_within_a_sphere_μB": 3.2}, "structure": {"cell": {"a": 3.256, "b": 4.297, "c": 8.635}, "sites": [["Ta", "1a", 0, 0, 0], ["Ta", "2r", 0, 0.5, 0.2674], ["Fe", "1c", 0, 0, 0.5], ["Ru", "1f", 0.5, 0.5, 0], ["Ru", "1h", 0.5, 0.5, 0.5], ["Ru", "2s", 0.5, 0, 0.2481]], "relaxed_in": "r²SCAN", "starting_structure": "a calculated one from the Alexandria database"}, "ground_state": {"method": "r²SCAN", "program": "dft", "energy_above_hull_meV_per_atom": 35, "magnetic_order": "antiferromagnetic"}, "notes_on_the_results": {"notes": ["In the calculated order, spins are parallel out to 3.26 Å, and opposed in all of the Fe–Fe pairs at 4.30 Å and in all at 5.39 Å. The real crystal's pattern can be another.", "It isn't an altermagnet, since a translation takes one spin's atoms to the other's, which makes the two spins' bands the same at every k-point. None of the orders that were searched is one."]}}